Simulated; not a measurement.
{"molecule": "SbCl2(NiPr2)", "what": "The cross section and rate for the ionisation of dichloro(diisopropylamido)antimony by electrons, with its polarisability, in the gas", "formula": "C6H14Cl2NSb", "ligands": {"NiPr2": "diisopropylamido"}, "about": "Each species is calculated as one molecule in vacuum, in its lowest form found. Molecules are chosen to fill series, and some have never been made.", "series": ["The ions of MCl2(NiPr2), in the gas", "The ions of Sb(NiPr2)X2, in the gas", "The ions of SbCl2X, in the gas"], "method": {"structure": "The lowest form found of the neutral, a singlet, from starts that the learned potential OrbMol-v2 proposed. It was relaxed in ωB97X-D3(BJ), in PySCF.", "cross_section": "The binary-encounter-Bethe (BEB) model of Kim and Rudd (Phys. Rev. A 50, 3954), a formula with no fitted constant, on the binding and kinetic energies of Hartree–Fock orbitals from PySCF 2.15.1. Those are in def2-TZVP. The level with the largest share (97%) of the orbital that ωB97X-D3(BJ)'s ion lacks is moved to ωB97M-V's vertical ionisation energy, as is any that lies above that, and the others keep Hartree–Fock's energies, which are often too deep. The rates depend strongly on those levels, so they're rougher than the peak. It's the total over all the ions that a collision gives, but leaves out excitation followed by autoionisation. Orbitals of like energies are listed together. Atoms beyond Ne have that basis uncontracted, and SBKJC core potentials, after Huo and Kim (Chem. Phys. Lett. 319, 576). Ionisation from those cores is left out.", "on_G₀W₀'s_levels": "The same sum, on ωB97X-D3(BJ)'s orbitals in that basis, with their binding energies from PySCF's G₀W₀ (density-fitted, by analytic continuation), and with no level moved. Each estimates a band of the photoelectron spectrum, without spin–orbit coupling, though beyond about 20 eV a real band often breaks up into satellites. Levels that DFT puts deeper than 40 eV only keep DFT's energies, and are marked so. A level's make-up is Löwdin's, in the free atoms' orbitals.", "dipole_and_polarisability": "ωB97M-V without its VV10 term, in PySCF, with all electrons in x2c-TZVPPall and diffuse functions. The polarisability is the electronic part alone, from the dipole in small static fields."}, "checks_against_measurements": ["On 13 measured peak cross sections of main-group molecules (etchants, CO2 and halides of Si, Ga, Ge and Sn), BEB on Hartree–Fock's levels is off by a mean of 1.54 Å² (20.6%), and it misses the limits that were set beforehand (20% in values, 50% in their differences, and 85% of those with the right sign). Its mean signed error is -9.8%, and its largest is 3.71 Å². Its differences between related molecules are 38% off, and 10 of the 11 that are clearly not zero have the right sign. On those 13, BEB on G₀W₀'s levels is off by 22.7%, and misses the limits too. On 7 more (alcohols, oxides of nitrogen and C2H2), which are too few to judge, the two are off by 12.5% and 20.6%, or 16.1% and 19.5% with a rough value for SiMe4.", "The rates, and the cross sections away from the peak, aren't checked.", "On 240 measured photoelectron bands up to 20 eV, of 50 small closed-shell molecules with no metal (matched in order), G₀W₀ is off by a mean of 0.24 eV (1.6%) and at most 1.0 eV, which passes the limit of 3% that was set beforehand. On 58 measured first bands of closed shells, many with heavy atoms, G₀W₀ is off by a mean of 0.15 eV (1.3%) and at most 0.5 eV, which passes the limit of 3% that was set beforehand. Radicals' aren't checked.", "On 16 measured polarisabilities (of hydrides, halides, three metallocenes and OsO4), ωB97M-V is off by a mean of 0.31 Å³ (3.6%), which passes the limit of 6% that was set beforehand, as do its trends. It had no case like this one, so this counts as unchecked."], "vertical_ionisation_energy_eV": {"ωB97M-V": 8.28, "PBE0-D3(BJ)": 8.09, "r²SCAN-D4": 7.99, "B2GP-PLYP-D3(BJ)": 8.27}, "Hartree–Fock_orbitals_[binding_eV,kinetic_eV,electrons]": [[9.9, 44.6, 2, "moved to the ionisation energy"], [10.2, 22.9, 2], [11.9, 24.3, 2], [12.2, 29.2, 2], [12.5, 24.6, 4], [13.3, 32.5, 4], [13.4, 23.3, 2], [13.9, 29.7, 4], [14.1, 25.2, 2], [14.5, 28.3, 4], [15.1, 26.6, 2], [15.6, 27.4, 4], [16.5, 27.9, 4], [17.0, 26.4, 2], [18.1, 25.1, 2], [19.1, 27.1, 2], [21.4, 29.8, 2], [22.6, 34.3, 2], [25.6, 34.9, 4], [27.1, 39.0, 2], [28.8, 14.6, 2], [29.1, 35.0, 2], [29.6, 15.0, 2], [33.1, 43.0, 2], [305.9, 435.9, 12], [423.2, 601.9, 2]], "BEB_cross_section_Å²": {"10 eV": 0.291, "12 eV": 0.909, "15 eV": 3.34, "20 eV": 9.57, "30 eV": 18.6, "50 eV": 26.1, "70 eV": 27.6, "100 eV": 26.7, "200 eV": 21.0, "500 eV": 12.2, "1000 eV": 7.33}, "its_peak": {"eV": 72, "Å²": 27.6}, "BEB_rate_coefficient_for_Maxwellian_electrons_m³_per_s": {"kT = 2 eV": {"value": 6.4e-16, "with_the_methods'_highest_and_lowest_ionisation_energies": [6.4e-16, 7.1e-16]}, "kT = 3 eV": {"value": 5.1e-15, "with_the_methods'_highest_and_lowest_ionisation_energies": [5.1e-15, 5.4e-15]}, "kT = 5 eV": {"value": 3.4e-14, "with_the_methods'_highest_and_lowest_ionisation_energies": [3.4e-14, 3.5e-14]}, "kT = 10 eV": {"value": 1.9e-13, "with_the_methods'_highest_and_lowest_ionisation_energies": [1.9e-13, 1.9e-13]}}, "on_G₀W₀'s_levels": {"G₀W₀_levels_[binding_eV,kinetic_eV,electrons,make-up]": [[8.6, 45.5, 2, "66% N 2p"], [9.8, 25.2, 2, "34% Cl 3p, 26% Sb 5p"], [11.0, 24.5, 2, "99% Cl 3p"], [11.4, 24.4, 2, "90% Cl 3p"], [11.4, 28.8, 2, "57% Cl 3p, 20% C 2p"], [11.7, 25.6, 2, "63% Cl 3p"], [12.4, 33.0, 4, "57% C 2p, 26% H 1s"], [12.5, 23.6, 2, "46% Cl 3p, 20% C 2p"], [13.0, 31.3, 4, "52% C 2p, 27% H 1s"], [13.2, 22.7, 2, "61% Cl 3p"], [13.6, 28.9, 4, "48% C 2p, 30% H 1s"], [14.3, 27.9, 4, "63% C 2p, 30% H 1s"], [14.7, 27.7, 2, "52% C 2p, 29% H 1s"], [15.2, 28.2, 4, "62% C 2p, 23% H 1s"], [15.7, 27.9, 2, "56% C 2p"], [16.6, 26.1, 2, "54% C 2p"], [17.4, 29.3, 2, "33% C 2p"], [19.1, 28.8, 2, "20% N 2p"], [20.2, 33.5, 2, "26% C 2s, 25% H 1s"], [22.6, 35.8, 4, "48% C 2s, 33% H 1s"], [23.5, 39.7, 2, "38% C 2s, 21% H 1s"], [24.2, 14.8, 2, "91% Cl 3s"], [25.0, 14.7, 2, "74% Cl 3s"], [25.2, 36.4, 2, "58% C 2s, 20% H 1s"], [28.0, 43.0, 2, "38% N 2s, 31% C 2s"], [279.9, 435.5, 12, "99% C 1s", "DFT's"], [392.2, 601.4, 2, "100% N 1s", "DFT's"]], "BEB_cross_section_Å²": {"10 eV": 0.234, "12 eV": 1.13, "15 eV": 4.64, "20 eV": 11.9, "30 eV": 22.1, "50 eV": 29.9, "70 eV": 31.2, "100 eV": 29.9, "200 eV": 23.2, "500 eV": 13.3, "1000 eV": 8.01}, "its_peak": {"eV": 70, "Å²": 31.2}, "BEB_rate_coefficient_for_Maxwellian_electrons_m³_per_s": {"kT = 2 eV": 7.8e-16, "kT = 3 eV": 6.4e-15, "kT = 5 eV": 4.2e-14, "kT = 10 eV": 2.2e-13}, "agreement": "Its first level, at 8.61 eV, is 4% above ωB97M-V's vertical ionisation energy. Its peak is 13% above that on Hartree–Fock's levels, and its rate at kT = 3 eV is 26% above theirs."}, "in_ωB97M-V": {"dipole_moment_D": 3.79, "mean_polarisability_Å³": 22.3}, "atoms_in_ωB97X-D3(BJ)_Å": "Sb 0.000 0.000 0.000; Cl 0.090 -1.193 2.018; Cl -1.260 1.765 0.915; C -1.418 -0.093 -3.103; C -1.435 -1.346 -2.222; C -0.258 -2.275 -2.536; N -1.486 -1.013 -0.792; C -2.708 -1.308 -0.033; C -3.927 -0.568 -0.591; C -2.939 -2.816 0.083; H -2.272 0.560 -2.868; H -1.457 -0.353 -4.173; H -0.493 0.488 -2.941; H -2.359 -1.900 -2.448; H -0.302 -3.179 -1.910; H -0.259 -2.577 -3.596; H 0.706 -1.773 -2.341; H -2.533 -0.926 0.985; H -3.739 0.516 -0.615; H -4.176 -0.904 -1.611; H -4.809 -0.752 0.042; H -3.821 -3.025 0.710; H -2.064 -3.301 0.540; H -3.118 -3.277 -0.903", "run_times": ["ωB97X-D3(BJ) relaxations of a neutral species, with its vibrations, and its single points in four functionals and with spin–orbit coupling, and its ions at that structure, its Hartree–Fock orbitals and its dipole in small fields, in PySCF (24 atoms): 1,334 s on 16 vCPUs (AMD EPYC).", "ωB97X-D3(BJ) single points of a neutral and its cation, with the neutral's Hartree–Fock orbitals and G0W0 levels, in PySCF (24 atoms): 314 s on 16 vCPUs (Intel Xeon)."]}